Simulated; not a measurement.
{"material": "amorphous In₆₄Ga₂₁Sn₁₅ oxide", "family": "amorphous oxide semiconductors", "design": {"base": "In", "second": "Ga", "second_percent": 21, "third": "Sn", "third_percent": 15, "fourth": null, "fourth_percent": 0}, "nominal_atomic_percent": {"Ga": 8.16, "In": 24.85, "O": 61.17, "Sn": 5.83}, "method": "One cell of this glass, which learned potentials quenched from the melt and DFT then relaxed. One cell's values scatter about the glass's. Springs kept the hot anions from pairing. So fast a quench leaves more disorder than a real glass has, and the composition may really crystallise or unmix. VASP then calculated the cells in r²SCAN+rVV10 at one k-point, without spin. A cell counts as relaxed if no force is over 0.15 eV/Å. A learned potential proposes how the ions follow a strain or a field, and directions in which it slides are pinned. That can leave one cell's modulus a fifth too high. The moduli are Voigt's averages, an upper bound. Neighbours are counted within 1.32 times the cation's usual distance to its three nearest anions, and their means are over the cations. The mean bond length averages each kind of bond's median. The formation energy is from the elements' crystals and molecules, whose runs had their own cutoff and k-meshes, with no correction. The electrons' responses are plain r²SCAN's. ε∞ is from our DFT code, by perturbation theory on a 3×3×3 mesh, with the cells as VASP had relaxed them. The ions' part of κ is VASP's, with Born charges from a finite field at one k-point. The spectrum is VASP's, of independent electrons on a 3×3×3 mesh, with the empty bands raised by HSE06's shift. Tauc's line is fitted where α is 30,000 to 200,000 per cm, and no gap is given where it ends well below the cells' lowest transitions. The index is at 633 nm, from our DFT code's ε∞, with that spectrum's dispersion.", "check_against_measurements": {"summary": "Against measurements on dense films and bulk glasses of oxides and oxynitrides, this method's mean error, and its root-mean-square error in a change, were: density 1% low and 5% (45 cases); Young's modulus 18% low and 21% (29 cases); index 1% high and 3% (34 cases); dielectric constant κ 3% low and 37% (76 cases); Tauc gap 13% low and 23% (31 cases, and 1 with no value). Over amorphous materials of all sorts, they were 1% high and 2% for 50 bond lengths, and 1% high and 13% for 53 coordination numbers. No formation energy or thermal conductivity was compared. Those cases had ε∞ from VASP's finite field at one k-point, so the index and κ with our DFT code's ε∞ haven't been compared with measurements.", "properties": {"density": {"bar": "met", "least_change_taken_as_resolved": "12%"}, "Young's modulus": {"bar": "missed, with an error in a change of 21% (23% among films), against a bar of 11% and 64% for predicting no change", "least_change_taken_as_resolved": "26%"}, "refractive index": {"bar": "missed, with an error in a change of 4.1% among films, against a bar of 3.5% and 19% for predicting no change", "least_change_taken_as_resolved": "7%"}, "dielectric constant κ": {"bar": "missed, with an error in a change of 37% (45% among films), against a bar of 15% and 90% for predicting no change", "least_change_taken_as_resolved": "57%"}, "mean bond length": {"bar": "missed, with an error in a change of 2.7% among films, against a bar of 2% and 22% for predicting no change", "least_change_taken_as_resolved": "4%"}, "mean coordination number": {"bar": "missed, with an error in a change of 13% (15% among films), against a bar of 10% and 69% for predicting no change", "least_change_taken_as_resolved": "17%"}}}, "atoms_in_the_cell": {"Ga": 8, "In": 26, "O": 63, "Sn": 6}, "density_g_per_cm3": 6.527, "youngs_modulus_gpa": 115.587, "mean_coordination": 5.525, "mean_bond_length_angstrom": 2.102, "formation_energy_ev_per_atom": -1.825, "static_dielectric_constant": 14.251, "refractive_index": 2.123, "bulk_modulus_gpa": 125.893, "shear_modulus_gpa": 42.906, "electronic_dielectric_constant": 4.273, "hse06_gap_between_levels_at_gamma_ev": 2.429, "failures": [], "structure_from_the_learned_potential": {"cubic_cell_side_angstrom": 11.034, "positions_angstrom": {"Ga": [[6.019, 10.849, 7.519], [10.443, 0.054, 1.568], [8.731, 1.268, 5.458], [6.68, 3.807, 0.668], [3.856, 7.54, 2.454], [7.905, 5.279, 6.036], [4.807, 2.452, 9.055], [2.463, 4.835, 4.54]], "In": [[4.451, 10.25, 4.884], [7.436, 0.001, 2.715], [9.925, 3.052, 10.727], [4.503, 8.13, 7.817], [5.57, 5.004, 3.597], [1.573, 8.707, 10.654], [10.916, 4.141, 6.082], [4.95, 5.174, 7.055], [1.883, 3.577, 9.29], [6.746, 6.896, 1.601], [7.389, 5.956, 9.29], [1.793, 6.212, 7.882], [0.83, 10.787, 5.262], [10.675, 0.533, 8.177], [7.512, 2.571, 7.665], [1.944, 0.778, 10.724], [3.717, 2.299, 5.678], [2.744, 10.927, 2.376], [9.822, 8.251, 3.435], [4.126, 6.262, 10.63], [0.879, 2.557, 2.964], [5.309, 9.799, 10.824], [8.691, 3.579, 3.164], [1.482, 5.768, 1.684], [2.843, 10.871, 7.869], [3.814, 3.489, 1.335]], "O": [[5.152, 3.141, 10.687], [6.245, 5.516, 11.01], [3.468, 6.955, 6.486], [5.397, 6.538, 8.762], [0.48, 4.56, 8.105], [6.241, 1.208, 8.969], [9.843, 9.622, 8.225], [0.975, 10.31, 1.014], [2.535, 7.416, 0.991], [3.125, 1.746, 9.152], [3.278, 4.749, 8.265], [0.007, 4.599, 0.704], [8.972, 1.65, 8.988], [2.246, 4.158, 2.787], [7.942, 2.482, 0.305], [3.445, 10.421, 0.374], [7.205, 4.612, 7.663], [7.34, 4.407, 4.531], [8.487, 7.488, 8.471], [5.149, 7.988, 0.773], [5.441, 7.167, 3.57], [4.239, 4.396, 5.085], [1.296, 5.743, 5.653], [4.651, 9.983, 8.748], [10.546, 3.782, 3.969], [4.44, 0.54, 6.648], [8.215, 7.507, 0.192], [10.716, 7.706, 10.423], [7.93, 7.48, 3.211], [6.326, 9.889, 3.954], [9.575, 5.959, 6.209], [2.843, 7.544, 9.289], [0.717, 7.855, 7.095], [4.381, 5.665, 1.855], [5.146, 3.035, 7.313], [5.753, 3.367, 2.258], [9.027, 4.905, 10.057], [9.415, 10.68, 10.955], [1.381, 10.351, 9.272], [6.527, 0.117, 0.891], [7.215, 9.866, 9.609], [8.128, 4.935, 1.675], [2.667, 4.69, 10.972], [1.353, 0.921, 6.945], [10.382, 1.915, 1.546], [8.198, 1.611, 3.736], [9.321, 10.138, 2.66], [0.913, 0.517, 3.377], [8.738, 8.586, 5.43], [3.784, 0.986, 3.996], [2.461, 1.864, 1.417], [2.639, 9.59, 5.967], [10.024, 0.202, 6.058], [6.484, 6.508, 6.031], [5.769, 9.201, 6.422], [0.456, 8.814, 4.497], [2.573, 6.657, 3.673], [0.491, 2.044, 9.782], [3.469, 9.199, 3.288], [1.833, 3.134, 5.239], [9.098, 2.95, 6.272], [7.255, 0.814, 6.521], [10.687, 6.847, 2.14]], "Sn": [[9.055, 8.878, 9.925], [7.732, 0.706, 10.372], [6.825, 8.119, 4.839], [1.932, 7.732, 5.294], [9.761, 7.91, 6.989], [9.715, 6.113, 0.512]]}}, "structure_relaxed_by_dft": {"cubic_cell_side_angstrom": 11.022, "positions_angstrom": {"Ga": [[6.028, 10.828, 7.517], [10.441, 0.046, 1.595], [8.738, 1.257, 5.45], [6.664, 3.793, 0.675], [3.856, 7.54, 2.437], [7.902, 5.274, 6.038], [4.799, 2.448, 9.049], [2.456, 4.83, 4.543]], "In": [[4.454, 10.25, 4.871], [7.429, 11.022, 2.71], [9.915, 3.047, 10.708], [4.492, 8.132, 7.8], [5.559, 5.001, 3.616], [1.569, 8.693, 10.636], [10.907, 4.14, 6.073], [4.941, 5.175, 7.055], [1.883, 3.579, 9.296], [6.729, 6.873, 1.583], [7.389, 5.955, 9.275], [1.785, 6.224, 7.88], [0.841, 10.781, 5.242], [10.68, 0.529, 8.164], [7.52, 2.562, 7.666], [1.94, 0.775, 10.701], [3.69, 2.292, 5.691], [2.735, 10.927, 2.368], [9.8, 8.225, 3.442], [4.115, 6.233, 10.581], [0.861, 2.57, 2.928], [5.298, 9.786, 10.803], [8.678, 3.575, 3.148], [1.482, 5.769, 1.696], [2.845, 10.857, 7.853], [3.809, 3.48, 1.355]], "O": [[5.129, 3.118, 10.696], [6.232, 5.492, 10.975], [3.469, 6.938, 6.476], [5.408, 6.562, 8.748], [0.49, 4.558, 8.098], [6.245, 1.218, 8.963], [9.843, 9.613, 8.224], [0.979, 10.289, 1.003], [2.531, 7.407, 0.981], [3.112, 1.74, 9.13], [3.298, 4.786, 8.327], [0.011, 4.575, 0.724], [8.971, 1.631, 8.978], [2.249, 4.149, 2.791], [7.929, 2.48, 0.289], [3.453, 10.429, 0.38], [7.189, 4.595, 7.664], [7.34, 4.399, 4.524], [8.483, 7.481, 8.451], [5.136, 7.976, 0.763], [5.409, 7.164, 3.592], [4.227, 4.389, 5.093], [1.289, 5.752, 5.656], [4.641, 9.981, 8.74], [10.533, 3.793, 3.957], [4.448, 0.54, 6.636], [8.2, 7.49, 0.183], [10.705, 7.686, 10.421], [7.901, 7.467, 3.197], [6.317, 9.883, 3.95], [9.575, 5.961, 6.204], [2.841, 7.554, 9.272], [0.722, 7.873, 7.078], [4.404, 5.652, 1.851], [5.114, 3.038, 7.3], [5.756, 3.352, 2.28], [9.039, 4.9, 10.028], [9.398, 10.648, 10.958], [1.378, 10.336, 9.248], [6.52, 0.103, 0.886], [7.205, 9.854, 9.572], [8.124, 4.937, 1.664], [2.655, 4.681, 10.982], [1.372, 0.934, 6.921], [10.349, 1.913, 1.536], [8.197, 1.608, 3.726], [9.301, 10.11, 2.67], [0.882, 0.525, 3.353], [8.718, 8.575, 5.416], [3.757, 0.997, 3.992], [2.438, 1.87, 1.407], [2.658, 9.574, 5.964], [10.025, 0.175, 6.059], [6.471, 6.493, 6.023], [5.773, 9.182, 6.419], [0.46, 8.805, 4.482], [2.563, 6.651, 3.656], [0.487, 2.043, 9.76], [3.458, 9.201, 3.281], [1.813, 3.137, 5.261], [9.108, 2.943, 6.275], [7.252, 0.815, 6.507], [10.665, 6.828, 2.15]], "Sn": [[9.043, 8.863, 9.914], [7.729, 0.695, 10.361], [6.802, 8.108, 4.832], [1.942, 7.731, 5.278], [9.755, 7.921, 6.973], [9.708, 6.097, 0.514]]}}, "run_times": ["r²SCAN response to a field in our DFT code, 4 runs (98 to 103 atoms): 29 s each on one H100."]}